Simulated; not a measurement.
{"series": "A molecule parts over two of the surface's atoms (the etchant: HBr; the proton's relay: none; the earlier steps: 2 × HBr on one anion; the atoms to which its halves are drawn: a cation and NH₂)", "what_changes": "the surface and its site", "about": "These values are gathered from the members' own records, and the series may have further members that aren't given here. A pair of members is compared in the methods that have both. The methods disagree on it if two put it in opposite orders, each by more than any stated margin, and it's otherwise too close to tell if one is within that margin. Signs are counted likewise. A percentage is null where the mean size is within the margin. Agreement between methods doesn't show that they're right.", "quantities": [{"quantity": "the adsorption energy, in eV", "methods_and_checks": ["Plane-wave PAW DFT on slabs in VASP 6.6.1, with no zero-point terms. A learned potential proposed the structures, r²SCAN+rVV10 converged them, and any other method is a single point on those. This sort of step hasn't been checked against measurements. Where 17 saddles from the same search were set against experiments, mostly for small molecules on silicon and metals, r²SCAN+rVV10's energy from the gas was off by 0.38 eV on average (70% of their mean size), and too low in 16. These checks, and any counts of repeated searches, are from calculations in our DFT code, another code. The quickest 26 of 28 steps that were searched afresh in both codes had the same sort of outcome, though in one a search found only a part of the path. Their r²SCAN+rVV10 barriers and other energies differed by a mean 0.018 eV (under 2%), and by at most 0.05 eV but for two reaction energies (0.13 and 0.28 eV), whose searches probably found different products. The other 2 weren't compared. RPBE has no dispersion term, so can put a state that dispersion binds, as it does a large adsorbed molecule, far too high. The methods' agreement is therefore also counted without it."], "members": [{"member": "bare AlN(10-10); Al and NH₂", "note": "Its own record lists a doubt.", "r²SCAN+rVV10": -0.93, "HSE06-D3(BJ)": -0.99, "rev-vdW-DF2": -0.87, "RPBE": -0.35}, {"member": "bare β-Si₃N₄(0001); Si and NH₂", "note": "Its own record lists a doubt. In its product one of the surface's halogens bridges two atoms.", "r²SCAN+rVV10": -0.86, "HSE06-D3(BJ)": -0.95, "rev-vdW-DF2": -0.83, "RPBE": -0.22}], "agreement": {"margin": 0.03, "all methods but RPBE": {"on_each_member's_sign": {"agree": 2, "disagree": 0}, "on_each_pair's_order": {"agree": 1, "disagree": 0}}, "all methods": {"on_each_member's_sign": {"agree": 2, "disagree": 0}, "on_each_pair's_order": {"agree": 1, "disagree": 0}}, "HSE06-D3(BJ) against r²SCAN+rVV10": {"on_each_member's_sign": {"agree": 2, "disagree": 0}, "on_each_pair's_order": {"agree": 1, "disagree": 0}, "mean_difference": -0.075, "mean_absolute_difference_as_percent_of_the_mean_size": 8.4, "mean_absolute_difference_in_changes_between_members_as_percent_of_their_mean_size": 42.9}, "rev-vdW-DF2 against r²SCAN+rVV10": {"on_each_member's_sign": {"agree": 2, "disagree": 0}, "on_each_pair's_order": {"agree": 1, "disagree": 0}, "mean_difference": 0.045, "mean_absolute_difference_as_percent_of_the_mean_size": 5.0, "mean_absolute_difference_in_changes_between_members_as_percent_of_their_mean_size": 42.9}, "RPBE against r²SCAN+rVV10": {"on_each_member's_sign": {"agree": 2, "disagree": 0}, "on_each_pair's_order": {"agree": 1, "disagree": 0}, "mean_difference": 0.61, "mean_absolute_difference_as_percent_of_the_mean_size": 68.2, "mean_absolute_difference_in_changes_between_members_as_percent_of_their_mean_size": 85.7}}}, {"quantity": "the reaction energy, in eV", "methods_and_checks": ["Plane-wave PAW DFT on slabs in VASP 6.6.1, with no zero-point terms. A learned potential proposed the structures, r²SCAN+rVV10 converged them, and any other method is a single point on those. This sort of step hasn't been checked against measurements. Where 17 saddles from the same search were set against experiments, mostly for small molecules on silicon and metals, r²SCAN+rVV10's energy from the gas was off by 0.38 eV on average (70% of their mean size), and too low in 16. These checks, and any counts of repeated searches, are from calculations in our DFT code, another code. The quickest 26 of 28 steps that were searched afresh in both codes had the same sort of outcome, though in one a search found only a part of the path. Their r²SCAN+rVV10 barriers and other energies differed by a mean 0.018 eV (under 2%), and by at most 0.05 eV but for two reaction energies (0.13 and 0.28 eV), whose searches probably found different products. The other 2 weren't compared. RPBE has no dispersion term, so can put a state that dispersion binds, as it does a large adsorbed molecule, far too high. The methods' agreement is therefore also counted without it."], "members": [{"member": "bare AlN(10-10); Al and NH₂", "note": "Its own record lists a doubt. It's to the lowest product found. The first search's product gives +0.87 eV in r²SCAN+rVV10. The lowest product also has Al74–Br97 and Al76–Br97 formed, which its energy includes.", "r²SCAN+rVV10": 0.66, "HSE06-D3(BJ)": 0.46, "rev-vdW-DF2": 0.54, "RPBE": 0.66}, {"member": "bare GaN(10-10); Ga and NH₂", "r²SCAN+rVV10": 0.33, "HSE06-D3(BJ)": 0.22, "rev-vdW-DF2": 0.25, "RPBE": 0.36}, {"member": "bare β-Si₃N₄(0001); Si and NH₂", "note": "Its own record lists a doubt. It's to the lowest product found, which is at another bond or site than the path. The path's own is -0.08 eV in r²SCAN+rVV10. The lowest product also has Si86–N101 formed, which its energy includes. ", "r²SCAN+rVV10": -0.28, "HSE06-D3(BJ)": -0.39, "rev-vdW-DF2": -0.35, "RPBE": -0.52}], "agreement": {"margin": 0.03, "all methods but RPBE": {"on_each_member's_sign": {"agree": 3, "disagree": 0}, "on_each_pair's_order": {"agree": 3, "disagree": 0}}, "all methods": {"on_each_member's_sign": {"agree": 3, "disagree": 0}, "on_each_pair's_order": {"agree": 3, "disagree": 0}}, "HSE06-D3(BJ) against r²SCAN+rVV10": {"on_each_member's_sign": {"agree": 3, "disagree": 0}, "on_each_pair's_order": {"agree": 3, "disagree": 0}, "mean_difference": -0.14, "mean_absolute_difference_as_percent_of_the_mean_size": 33.1, "mean_absolute_difference_in_changes_between_members_as_percent_of_their_mean_size": 9.6}, "rev-vdW-DF2 against r²SCAN+rVV10": {"on_each_member's_sign": {"agree": 3, "disagree": 0}, "on_each_pair's_order": {"agree": 3, "disagree": 0}, "mean_difference": -0.09, "mean_absolute_difference_as_percent_of_the_mean_size": 21.3, "mean_absolute_difference_in_changes_between_members_as_percent_of_their_mean_size": 5.3}, "RPBE against r²SCAN+rVV10": {"on_each_member's_sign": {"agree": 3, "disagree": 0}, "on_each_pair's_order": {"agree": 3, "disagree": 0}, "mean_difference": -0.07, "mean_absolute_difference_as_percent_of_the_mean_size": 21.3, "mean_absolute_difference_in_changes_between_members_as_percent_of_their_mean_size": 28.7}}}]}